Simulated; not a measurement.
{"film": "amorphous In–Ga–Zn oxide (In:Ga:Zn = 4:2:3)", "defect": "an oxygen vacancy", "method": "Plane-wave PAW DFT in VASP 6.6.1, with the potentials In_d, Ga_d_GW, Zn, O and H, at 450 eV, in a periodic amorphous cell of about 72 metal atoms, made self-consistent at the one k-point (¼, ¼, ¼). Each run begins with a rough one in PBEsol, which in a charged cell gives a BRMIX warning, as it starts from neutral atoms. Every run is a single point at a structure that r²SCAN relaxed in our DFT code, in a cell that a learned potential had quenched. A defect's structure is a minimum from a search about one site. It needn't be the lowest there, nor its charge the stable one. The cell has one defect for about 100 O, and a uniform background cancels any charge. Its O are matched to the perfect film's by the least movement, which also names any vacant site, and a distance from the defect is from the nearest of that site and its H. r²SCAN and LAK are meta-GGAs, and HSE06 is a screened hybrid. A shift is a core electron's binding energy, as XPS sees it, less its element's mean in the perfect cell. An initial-state shift has no hole, and is that of the depth of r²SCAN's 1s level, for the metals too. A shift with the hole comes from the cost in total energy of taking an electron from one atom's O 1s, In 3d, Ga 2p or Zn 2p shell and out of the cell, while the valence electrons relax, without spin, and the atoms and the other core electrons are held. That cost less the 1s level's depth is set against its mean over eight O, or two atoms of that metal, drawn at random from the perfect cell, and the difference is added to the initial-state shift. A defect's cell is aligned with the perfect one on the levels of the half of the atoms that lie furthest from the defect. The atoms described are any hydroxyl's O, the nearest metal to any H on metal and, where electrons are trapped, the nearby metal or pair of metals whose spheres gain most s electrons in r²SCAN. Beside an H, those must also match the metals that hold the electrons in our DFT code. If that leaves no O or no metal, the most changed one is added, which is that within 4 Å whose 1s level the defect moves most, up or down. In, Ga and Zn count as bonded to O within 2.65, 2.35 and 2.5 Å, and to H within 2.45, 2.2 and 2.25, and H to O within 1.3.", "film's_making": "The film is modelled by 6 cubic, periodic and stoichiometric cells of 168 atoms, with no surface and no hydrogen of their own. A learned potential cooled each from a melt, at 10 K/ps from 1,900 to 700 K, at no pressure. 2 more of this film's cells were dropped for beginning to crystallise. r²SCAN relaxed the cells to zero pressure, though a cube keeps a shear stress of about 1 GPa, and aged them: it put a vacancy (neutral, and +2) or a proton at each O, or a hydride beside each metal atom, relaxed, undid that and relaxed again, and kept any form that was over 0.04 eV lower with no O–O or metal–metal bond. A wider search can still find lower ones. A sputtered or ALD film isn't made so, and its structure may differ.", "known_errors": "An initial-state shift can have the wrong sign beside a defect: in our first 450 or so defects, r²SCAN's hole added 0.4 to 1.0 eV at a hydroxyl, and took 0.3 to 1.0 eV from a metal with trapped electrons, 0.2 ± 0.1 from a hydride's metal and 0.1 ± 0.2 from an O beside a vacancy. Beside a charged defect that was alone, with no free carriers, the shifts would be roughly 0.2 eV higher for each positive charge and lower for each negative one, which can be 100% of them, and that isn't added. The few drawn atoms leave the zero of the shifts with a hole unsure by about 0.04 eV, or 8% of a shift of 0.5 eV. In five defects' cells, a cutoff of 600 eV or four k-points moved r²SCAN's shifts by at most 0.01 eV, or 2% of their mean size. Between gases, such shifts were within about 5% of those of PySCF with all electrons, though each metal had only two or three gases. No larger cell was tried, and no second code has repeated a film.", "lab_check": "Against hydroxyls' measured O 1s shifts in eight crystalline hydroxides and oxyhydroxides, r²SCAN's were 14% (0.16 eV) off on average, mostly too small, which passes our bar of 25%. LAK's and HSE06's were 12% off. In amorphous InGaZnO₄, ZnGa₂O₄ and ZnAl₂O₄, seven separations of O 1s from a metal's line, less the same in that metal's own oxide, were 92% (0.23 eV) off in r²SCAN, which misses that bar, though the sources themselves scatter by 0.1 to 0.3 eV. The shifts of metal–metal bonds in GaSe and InSe had the right sign and were 33% too small, but are too few for a test. No shift at a vacancy or a hydride was checked.", "series": "XPS shifts: oxygen vacancies in amorphous In–Ga–Zn oxide (In:Ga:Zn = 4:2:3)", "cell": {"name": "cell 6, site 152", "atoms_with_no_defect": "In32 Ga16 Zn24 O96", "side_Å": 13.03, "film's_density_g/cm³": 6.04}, "charge": "+2", "metals_about_the_vacant_site_in_the_perfect_film": "InGaZn2", "atoms_within_4_Å_of_the_defect_or_described_below,_by_their_numbers_in_this_cell,_xyz_in_Å": "the vacant site: 0.00 0.00 0.00; Zn 59: -1.40 1.16 -1.04; O 122: -0.14 0.32 -2.27; O 140: -0.50 2.37 0.21; In 26: 1.38 1.73 1.10; Ga 45: 1.61 0.27 -1.98; O 77: 0.29 0.62 2.48; Zn 56: 0.18 -2.37 1.33; O 110: 2.29 1.60 -0.82; O 153: -0.63 -2.86 -0.31; O 141: -2.66 -0.38 -1.32; O 88: 1.92 -1.61 1.68; O 146: 2.28 -1.35 -1.68; Zn 70: 3.04 -1.78 0.12; In 8: -2.23 -2.64 -1.58; O 126: -1.12 -2.43 2.73; O 158: 3.08 0.91 2.15; O 139: -3.45 -0.62 1.69; In 1: -1.16 1.76 3.28", "about_this_form": ["The film doesn't go back once this defect is undone, so its changes include a lasting rearrangement."], "atoms": [{"line": "O 1s of atom 110", "is": "the most changed O within 4 Å", "neighbours_(and_how_many_O_each_metal_has)": "Ga at 1.89 Å (4 O), Zn at 1.97 Å (4 O), In at 2.13 Å (5 O), In at 2.21 Å (5 O)", "from_the_defect_Å": 2.91, "in_the_perfect_film": "Zn at 1.86 Å (4 O), In at 2.04 Å (6 O), In at 2.05 Å (5 O)", "moved_from_there_Å": 0.17, "initial-state_shift_in_r²SCAN_eV": 1.34, "of_which_the_change_from_the_perfect_film_eV": 1.67, "shift_with_the_hole_eV": {"r²SCAN": 1.37, "LAK": 1.39, "HSE06": 1.43}}, {"line": "In 3d of atom 26", "is": "the most changed metal within 4 Å", "neighbours": "O at 2.08, 2.13, 2.14, 2.16 and 2.18 Å; nearest metal In at 3.24 Å", "from_the_defect_Å": 2.47, "in_the_perfect_film": "O at 2.04, 2.18, 2.19, 2.24, 2.26 and 2.30 Å; nearest metal Zn at 3.19 Å", "moved_from_there_Å": 0.24, "initial-state_shift_in_r²SCAN_eV": 0.35, "of_which_the_change_from_the_perfect_film_eV": 0.42, "shift_with_the_hole_eV": {"r²SCAN": 0.36, "LAK": 0.35, "HSE06": 0.38}}], "other_atoms_within_4_Å": {"columns": "the atom (and its neighbours), its distance from the defect in Å, its initial-state shift in r²SCAN, and the change in that from the perfect film, in eV", "rows": ["Zn 59 (4 O) 2.10 0.40 -0.12", "O 122 (InGaZn, was In2GaZn) 2.30 -0.24 -0.44", "O 140 (In2Zn, was In3Zn) 2.43 0.50 -0.01", "Ga 45 (4 O) 2.56 0.25 0.29", "O 77 (In3, was In3Zn) 2.57 0.09 0.06", "Zn 56 (4 O, was 5 O) 2.72 -0.34 -0.20", "O 153 (InGaZn, was InGa2Zn) 2.94 -0.28 -0.29", "O 141 (In3Zn, was In2Zn) 2.99 0.31 0.66", "O 88 (InZn3) 3.02 -0.16 0.24", "O 146 (InGaZn) 3.14 0.49 0.22", "Zn 70 (4 O) 3.52 -0.20 0.05", "In 8 (5 O) 3.80 0.06 0.18", "O 126 (In2Zn) 3.82 -0.46 -0.17", "O 158 (In4) 3.86 -0.46 0.00", "O 139 (In2Ga) 3.89 -0.47 -0.28", "In 1 (4 O, was 5 O) 3.89 0.14 0.03"]}, "initial-state_shifts_in_r²SCAN_of_the_cell's_95_O": {"mean_change_from_the_perfect_film_of_the_11_within_4_Å_eV": 0.15, "greatest_eV": {"here": 1.34, "at_the_same_sites_in_the_perfect_film": 0.78}, "number_over_+0.8_eV": {"here": 1, "at_the_same_sites_in_the_perfect_film": 0}}, "rough_addition_to_the_shifts_beside_the_defect_if_it_were_alone,_with_no_background_or_free_carriers,_as_a_point_charge_in_the_film's_calculated_static_permittivity_eV": 0.39, "mean_seconds_for_one_hole_on_16_vCPUs,_with_the_last_two_starting_from_r²SCAN's_orbitals": {"the start in PBEsol": 292, "r²SCAN": 367, "LAK": 438, "HSE06": 2478}, "run_times": ["r²SCAN ground state, with core levels and field gradients, in VASP, 2 runs (167 to 168 atoms): 496 to 584 s each on 16 vCPUs (AMD EPYC, Intel Xeon).", "single points with a core hole in r²SCAN, then LAK, then HSE06, in VASP, 2 runs (167 atoms): 3,273 to 3,881 s each on 16 vCPUs (Intel Xeon).", "LAK ground state, with core levels and field gradients, in VASP (167 atoms): 1,191 s on 16 vCPUs (AMD EPYC).", "HSE06 ground state, with core levels and field gradients, in VASP (167 atoms): 3,106 s on 16 vCPUs (AMD EPYC)."]}